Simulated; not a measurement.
{"formula": "LaRhAu", "space_group": "Pmma", "property": "electric field gradients and quadrupole couplings", "method": {"name": "r²SCAN", "program": "dft", "known_error": "These runs use's own PAW data, which differ from the ground state's."}, "notes": ["The gradients are for atoms at rest. Vzz is the tensor's principal value of largest size. A coupling is the size of eQVzz/h, for the isotope's tabulated quadrupole moment Q (Stone, IAEA, INDC(NDS)-0833, 2021).", "Spin–orbit coupling is left out, which can move the gradients at and beside Au. In our tests it moved some heavy elements' by next to nothing, and Bi's in Bi₂Se₃ by over half."], "caution": "Some of these results are doubtful; see the notes after them.", "structure": {"cell": {"a": 4.346, "b": 3.983, "c": 8.162}, "sites": [["La", "2e", 0.25, 0, 0.2199], ["Rh", "2f", 0.25, 0.5, 0.9284], ["Au", "2f", 0.25, 0.5, 0.6036]], "relaxed_in": "r²SCAN", "starting_structure": "a calculated one from the Alexandria database"}, "values": {"sites": {"La": {"Vzz_1e21_V_per_m2": 4.01, "asymmetry": 0.98, "isotope": "139La", "quadrupole_coupling_size_MHz": 20.0, "highest_NQR_line_MHz": 3.83}, "Rh": {"Vzz_1e21_V_per_m2": 4.25, "asymmetry": 0.7}, "Au": {"Vzz_1e21_V_per_m2": 29.8, "asymmetry": 0.94, "Vzz_axis": "along b", "isotope": "197Au", "quadrupole_coupling_size_MHz": 395, "highest_NQR_line_MHz": 225}}}, "ground_state": {"method": "r²SCAN", "program": "dft", "energy_above_hull_meV_per_atom": 87, "magnetic_order": "none"}, "notes_on_the_results": {"notes": ["By Löwdin's projections in the DFT code, Au's d orbitals hold 9.67 electrons, and dxy + dx²−y² − (dxz + dyz)/2 − dz² is −0.03, with z along the axis of Vzz. These counts move charge from anions to cations, so they compare only between sites with like neighbours, and to about 0.03 electron. A positive imbalance makes Vzz more positive, but uneven p orbitals, which aren't counted, often outweigh it.", "The gradient at Au is less sure than the known error says. Those of linear gold(I) were 11 to 38% too small, and those of square-planar gold(III) up to 1.9 mm/s off, most of all where the measured one is near zero.", "At La and Rh, a coarser mesh of k-points may change the gradient by up to a quarter, or by 0.04 × 10²¹ V/m² where it is small.", "Where the asymmetry is near 1, Vzz's sign and axis say little."]}, "run_times": {"this_property": ["r²SCAN single point with electric field gradients (6 atoms, 2,730 k-points): 98 s on 4 vCPUs (Intel Xeon).", "r²SCAN single point with electric field gradients on a coarser k-mesh as a check (6 atoms, 1,320 k-points): 30 s on 4 vCPUs (Intel Xeon).", "r²SCAN single point (6 atoms, 630 k-points): 46 s on 4 vCPUs (Intel Xeon).", "Together these used 12 vCPU-minutes."]}}